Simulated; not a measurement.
{"formula": "Na2Mg2NiH6", "space_group": "Pnma", "property": "surface energy and band edges", "of": {"face": "(1 0 0)", "termination": "2 H, with Na at 0.59 Å beneath it as cut"}, "method": {"name": "r²SCAN on a slab, with HSE06 for the band edges that are marked so", "program": "dft", "known_error": "In our tests on ten faces, ionisation energies were on average 0.4 eV off in HSE06 and 0.8 in r²SCAN, and up to 1.1 and 1.7 too low (MgO), and seven faces' affinities 0.3 and 0.4 eV off on average, and up to 0.9 and 1.2; the surface energy is untested."}, "notes": ["The slab is bare and stoichiometric. A learned potential (PET-OMat) chose its cut and starting positions, from which r²SCAN relaxed it, with its middle held. A reconstruction may have been missed.", "The remaining notes are on the crystal's structure and ground state.", "The gap in r²SCAN is typically 20 to 30% too narrow, by our tests."], "structure": {"cell": {"a": 11.311, "b": 8.36, "c": 5.345}, "sites": [["Na", "4c", 0.1063, 0.25, 0.0447], ["Na", "4c", 0.3287, 0.25, 0.5648], ["Mg", "8d", 0.1272, 0.5077, 0.5635], ["Ni", "4c", 0.4998, 0.25, 0.9443], ["H", "4c", 0.132, 0.25, 0.4731], ["H", "4c", 0.4088, 0.25, 0.1653], ["H", "8d", 0.0217, 0.6035, 0.2664], ["H", "8d", 0.2234, 0.4843, 0.8711]], "relaxed_in": "r²SCAN", "starting_structure": "a measured one from the Crystallography Open Database", "slab": {"atoms": 88, "thickness_A": 22.6, "surface_cell": {"a": 5.35, "b": 8.36, "gamma": 90.0}}}, "values": {"surface_energy_J_per_m2": 0.43, "ionisation_energy_eV": 3.41, "electron_affinity_eV": 1.45, "ionisation_energy_hse06_eV": 3.86, "electron_affinity_hse06_eV": 1.26, "gap_at_face_eV": 1.96, "tensile_surface_stress_averaged_over_directions_N_per_m": 0.3, "outer_atoms_move_out_from_slab_middle_A": {"H": -0.04}}, "ground_state": {"method": "r²SCAN", "program": "dft", "energy_above_hull_meV_per_atom": 0, "magnetic_order": "none"}, "notes_on_the_results": {"notes": ["The cut breaks 9.0 Mg–H (1.98 Å) and 4.5 Na–H (2.28 Å) bonds per nm², besides 9.0 Na–H (2.82 Å) contacts, for the two new faces together."]}, "run_times": {"this_property": ["The learned potential PET-OMat, first guess at the structure, which DFT may not use (44 atoms): 9 s on 4 vCPUs (Intel Xeon).", "The learned potential PET-OMat, screening and relaxations of candidate slabs, 5 runs: from 7 s (at most 128 atoms) to 7.4 min (at most 200 atoms, 8 faces) on 16 vCPUs, summing to 21 min.", "r²SCAN relaxation in a fixed cell, 8 runs (cell with vacuum): from 18 s (44 atoms, 6 k-points, 5 steps) to 2.1 min (220 atoms, 4 k-points, 6 steps) on 16 vCPUs (AMD EPYC), summing to 7.4 min.", "r²SCAN single point, 5 runs (44 atoms): from 17 s (30 k-points) to 36 s (12 k-points, cell with vacuum) on 4 vCPUs, summing to 2.0 min.", "r²SCAN single point, 10 runs (cell with vacuum): from 11 s (132 atoms, 2 k-points) to 2.4 min (220 atoms, 6 k-points) on 16 vCPUs, summing to 7.0 min.", "r²SCAN single point with band energies, 4 runs (cell with vacuum): from 48 s (88 atoms, 12 k-points, bands at 22 k-points) to 3.2 min (220 atoms, 6 k-points, bands at 14 k-points) on 16 vCPUs (AMD EPYC), summing to 7.4 min.", "r²SCAN single point with band energies, 2 runs (44 atoms, bands at 1 k-point): 17 s (16 k-points) and 20 s (30 k-points) on 4 vCPUs.", "HSE06 single point with band energies (44 atoms, 30 k-points, bands at 3 k-points): 67 s on 32 vCPUs (Intel Xeon).", "HSE06 single point, 4 runs (cell with vacuum): from 43 s (44 atoms, 6 k-points) to 2.5 min (132 atoms, 2 k-points) on 16 vCPUs, summing to 6.2 min.", "Together these used 14 vCPU-hours.", "These runs were for 4 cuts of its faces together."]}}